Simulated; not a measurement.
{"formula": "Pt2ZnAl", "space_group": "I4/mmm", "property": "orbital make-up of the electronic states", "method": {"name": "r²SCAN, with Löwdin's projections of the states", "program": "our DFT code", "known_error": "In our tests on 61 crystals, our DFT code and VASP agreed within 0.05 eV on a centre and 1 point on a share nine times in ten, but another choice of orbitals often changes a share by 10 to 60% of itself, and typically moves a centre by 0.1 eV, or by 0.3 for an early metal's d and 0.7 for a metal's p."}, "notes": ["Our DFT code projects the states on free atoms' orbitals, made orthogonal by Löwdin's method, and our own script averages over energy, so counts and shares are approximate.", "A shell's centre is the mean energy of the middle 80% of its filled states, over all its element's atoms, and its marks are the means around their 10% and 90% points. Its count includes its share of the bonds, so a formally empty shell has one too.", "In our tests against measurement (in arXiv:1505.05245 and arXiv:2007.11150), r²SCAN put the d states of Zn and Cd 1.6 to 3.2 eV too high.", "Energies are from the Fermi level, and states are counted down to −12 eV, or −17 for Zn 3d and Al 3p. A shell may have gaps between its marks, so its centre is a mean and needn't be a level. Weight in a distant band can pull a mark far out, and the centre too.", "Densities of states are of both spins, and are converged to about 5%, except beside narrow peaks and in dips. Those at the Fermi level are averaged over about 0.1 eV, so beside a steep edge they take in its tail.", "The rest of the states lies in shells that aren't named, such as most elements' outer s, or in no orbital, as between the atoms. Most metals' empty p shells aren't projected on, so their neighbours' counts and shares take in part of that weight.", "These states are calculated without spin–orbit coupling, which would split Pt 5d."], "caution": "The crystal's structure or ground state is in some doubt; see the notes after the results.", "structure": {"cell": {"a": 4.006, "c": 7.079}, "sites": [["Pt", "4d", 0, 0.5, 0.25], ["Zn", "2a", 0, 0, 0], ["Al", "2b", 0, 0, 0.5]], "relaxed_in": "r²SCAN", "starting_structure": "a calculated one from the Alexandria database"}, "values": {"filled_shells": {"Pt 5d": {"electrons_per_atom": 9.1, "centre_eV": -4.27, "lower_mark_eV": -6.8, "upper_mark_eV": -2.4}, "Zn 3d": {"electrons_per_atom": 10.0, "centre_eV": -8.04, "lower_mark_eV": -8.4, "upper_mark_eV": -6.7}, "Al 3p": {"electrons_per_atom": 2.5, "centre_eV": -5.11, "lower_mark_eV": -8.8, "upper_mark_eV": -1.1}}, "states_at_the_fermi_level_per_eV_per_atom": 0.2, "mean_states_per_eV_per_atom_in_ranges_from_the_fermi_level": {"−1.5 to 0 eV": 0.21, "−0.3 to 0 eV": 0.19, "0 to 0.3 eV": 0.23, "0 to 1.5 eV": 0.32}, "shares_at_the_fermi_level_percent": {"Pt 5d": 38, "Al 3p": 32, "Zn 3d": 1, "the rest": 30}, "states_at_the_fermi_level_per_eV_per_atom_of_its_element": {"Pt 5d": 0.15, "Zn 3d": 0.007, "Al 3p": 0.26}}, "ground_state": {"method": "r²SCAN", "program": "our DFT code", "energy_above_hull_meV_per_atom": 27, "magnetic_order": "none"}, "notes_on_the_results": {"notes": ["Within 1.5 eV of the Fermi level the density of states, per eV and atom and averaged over about 0.1 eV, is highest (0.55) at +0.55 eV. It stays above half of that from +0.28 to +1.23 eV. Within 1.5 eV of the Fermi level it is lowest (0.18) at −0.40 eV.", "The remaining notes are on the crystal's structure and ground state.", "Another structure of this formula, one from Alexandria in space group P4/mmm, lies 11 meV per atom below the crystal."]}, "run_times": {"this_property": ["Our DFT code, r²SCAN single point with density of states (4 atoms, 10×10×10 k-mesh, 19×19×19 k-mesh for the density of states): 15 s on 4 vCPUs (AMD EPYC)."]}}